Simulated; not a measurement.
{"formula": "TlVF4", "space_group": "P2_1/m", "property": "refractive index and optical absorption", "method": {"name": "r²SCAN+U by independent particles, moved to HSE06's gap, without excitons, local fields, phonons or spin–orbit coupling", "program": "dft", "known_error": "We have no test on magnets, and in our tests on 54 other crystals with direct gaps over 1.2 eV, it missed the refractive index measured below the gap by 3% on average."}, "notes": ["The onsets share the error of HSE06's gap. In our tests on 44 magnetic insulators of 3d metals, HSE06 missed the measured gap, mostly an edge of absorption, by 0.7 eV on average, and was usually too wide.", "The remaining notes are on the crystal's structure and ground state.", "In our tests on five chlorides and bromides, the gap in r²SCAN with a U was up to 1.5 eV too narrow. We have tested no fluoride, whose gap may be several eV too narrow.", "r²SCAN+U can choose the wrong magnetic order, or give one to a crystal that really has none.", "With a U, an order of the d orbitals can distort a crystal far more than it really does."], "caution": "Some of these results are doubtful; see the notes after them.", "structure": {"cell": {"a": 3.9, "b": 7.689, "c": 6.432, "beta": 96.03}, "sites": [["Tl", "2e", 0.3631, 0.25, 0.5028], ["V", "2a", 0, 0, 0], ["F", "2b", 0.5, 0, 0], ["F", "2e", 0.0184, 0.25, 0.0769], ["F", "4f", 0.0546, 0.552, 0.2894]], "relaxed_in": "r²SCAN+U (U = 1 eV on V)", "starting_structure": "a calculated one, made by putting other elements into a structure from the Materials Project or the Crystallography Open Database and relaxing it with the learned potential PET-OMat"}, "values": {"refractive_index_at_long_wavelengths": 1.67, "electronic_permittivity": 2.79, "refractive_index_at_589_nm": 1.69, "refractive_index_at_589_nm_by_polarisation": {"along b": 1.68, "at 9° from a": 1.69, "nearly perpendicular to the ab plane": 1.71}, "birefringence_at_long_wavelengths": 0.034, "birefringence_at_589_nm": 0.035, "abbe_number": 42, "onset_of_direct_absorption_at_1_per_μm_eV": 3.56, "onset_above_band_gap_eV": 0.03, "onset_of_direct_absorption_at_10_per_μm_eV": 6.33, "direct_absorption_at_589_nm_per_μm": 0, "efficiency_of_an_ideal_solar_cell_0.5_μm_thick_by_direct_absorption_percent": 0.3}, "ground_state": {"method": "r²SCAN+U", "program": "dft", "energy_above_hull_meV_per_atom": 14, "magnetic_order": "antiferromagnetic"}, "notes_on_the_results": {"notes": ["Every transition is moved up by 1.81 eV, which makes the least direct gap 3.56 eV, as in HSE06. The band gap in HSE06 is 3.53 eV, and without phonons nothing is absorbed between the two.", "The transition across r²SCAN+U's least direct gap is forbidden or nearly so: its Kane energy 2|p|²/m is under 0.01 eV. No transition at that point up to 3.0 eV higher has a mean Kane energy of 1 eV.", "Some polarisation reaches 1 per μm at 3.56 eV, but from 3.66 to 4.82 eV none does, and only at 4.90 eV do they all. The first polarisation lies at 46° from a and the last along c, 49° apart. In between, the strongest absorption falls back to 0.00 per μm, at 4.19 eV.", "Up to 11 eV, the mean ε₂, smoothed by 0.1 eV, has peaks of 0.42 at 5.7 eV, 0.78 at 6.4 eV, 3.0 at 7.5 eV and 4.6 at 9.3 eV.", "The shift exceeds the gap that it corrects, so the strength of the absorption near the edge is uncertain. Where that absorption is strong, the index is uncertain too, even at long wavelengths. In a magnet one shift for all transitions is crude, and those within an ion's own shell, which colour many such crystals, are missing. If p, d or f levels of Tl form a band edge, spin–orbit coupling mixes them, which can brighten a weak or forbidden transition, though not one that parity forbids, and can shrink the spread between polarisations.", "A weaker band lies below the main absorption, and the onset at 1 per μm may be either's.", "The remaining notes are on the crystal's structure and ground state.", "The crystal's relaxation began in space group Cmcm with 12 atoms in the primitive cell, and didn't keep that symmetry.", "The crystal lies 14 meV per atom above another structure of this formula, one built by analogy with a form of TlMnF₄, in space group C2/c."]}, "run_times": {"this_property": ["HSE06 single point with band energies (24 atoms, 24 k-points, bands at 4 k-points, spin-polarised): 60 s on 16 vCPUs (AMD EPYC).", "r²SCAN+U single point with independent-particle optics (24 atoms, 108 k-points, 207 bands, k·p interpolation between the k-points, spin-polarised): 63 s on 16 vCPUs (AMD EPYC).", "r²SCAN+U single point with independent-particle optics (24 atoms, 108 k-points, 1 k-point for the optics, 56 empty bands, spin-polarised): 79 s on 16 vCPUs (Intel Xeon).", "Together these used 54 vCPU-minutes."]}}